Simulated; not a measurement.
{"formula": "Li3HoSb2", "space_group": "P-3m1", "property": "point defect", "of": {"defect": "Sb vacancy"}, "method": {"name": "HSE06 supercell at one k-point, with the atoms held where r²SCAN left them after a search in PBEsol, and corrected for its size", "program": "VASP 6.6.1, with our DFT code for the band gap and the permittivities, and pydefect 0.10.1 for the correction", "known_error": "Seven anion vacancies' levels were 0.5 eV from measured ones on average; those tests had no host whose gap r²SCAN closes."}, "notes": ["A shallow level's depth isn't the hybrid's own, since the model takes its mass and permittivity from the study in r²SCAN.", "The remaining notes are on the crystal's structure and ground state.", "Ho is calculated as trivalent, with its 4f electrons held in the core, so their moment and levels are left out. Its PAW file is pslibrary's, regenerated with an added f projector that was set by agreement with VASP.", "The ground state's values with spin–orbit coupling are our DFT code's without it, plus the changes that VASP finds in r²SCAN, since our DFT code can't add it with our PAW files that hold 4f electrons in the core."], "caution": "Some of these results are doubtful; see the notes after them.", "values": {"host_band_gap_eV": 0.14, "stable_charges": [1, 0], "further_charges_may_be_stable": true, "transition_levels": [{"charges": "+1/0", "above_valence_band_eV": 0.14, "below_conduction_band_eV": 0.0, "kind": "shallow donor"}]}, "structure": {"cell": {"a": 4.519, "c": 7.15}, "sites": [["Li", "1a", 0, 0, 0], ["Li", "2d", "1/3", "2/3", 0.1478], ["Ho", "1b", 0, 0, 0.5], ["Sb", "2d", "1/3", "2/3", 0.7469]], "relaxed_in": "r²SCAN", "starting_structure": "a calculated one from the Materials Project"}, "ground_state": {"method": "r²SCAN", "program": "our DFT code", "energy_above_hull_meV_per_atom": 0, "magnetic_order_without_4f_moments": "none"}, "notes_on_the_results": {"notes": ["Charges from +3 to +1 were calculated, in a supercell of 54 atoms whose images lie 10.6 Å apart. There, at one mean-value k-point, away from Γ, VASP relaxed six defect structures with PBEsol, and then, with r²SCAN, the best at each charge that the defect held. A relaxation stops, often at its first step in the second functional, once it is predicted to gain under 4 meV more in the first or 8 meV in the second, and that gain is counted. One that runs out of steps may have up to 50 meV left. The size correction (after Kumagai and Oba) uses a static permittivity of 24 to 27 by axis, from our DFT code's perturbation theory with r²SCAN. That functional gives this crystal next to no gap, so the permittivity is a rough one, from a coarse k-mesh that avoids the points of high symmetry.", "VASP then ran HSE06 on one of the defect's structures and on the perfect cell, with the atoms held. Those are the states that were stable in r²SCAN or might become so, and the hybrid hasn't tested any other charge. The valence-band top is the perfect cell's highest level, moved by r²SCAN's step from its k-point to the true top, and the gap of 0.1 eV is HSE06's by our DFT code. Spin–orbit coupling is left out, and may narrow that gap by up to a few tenths of an eV. The 4f electrons of Ho are held in the core, so any band edge, level or trapping that they would bring is left out.", "As the Fermi level rises through the gap, the defect's charge goes from +1 to 0. (+1/0) is shallow: no supercell had that charge, and a hydrogen-like model with a calculated band mass of 0.32 free-electron masses binds it by under 0.01 eV. No negative state was found to be stable in the gap.", "Counting from the valence-band top, the study from r²SCAN's energies, in the same gap, has (+1/0) shallow, under 0.01 eV from the conduction-band bottom by a hydrogen-like model.", "At a charge of +1, its 7 nearest Li (at first 2.72 to 3.18 Å away) move by up to 0.2 Å outwards and 0.3 Å inwards, and its 3 nearest Ho (at first 3.15 Å away) move about 0.15 Å outwards.", "No run was made at a charge of 0, so a deeper state there isn't ruled out. No run was made at a negative charge, since the search stops where PBEsol shows no level of the defect's own for more electrons, so such a state isn't ruled out.", "With so narrow a gap in r²SCAN the bands are far from parabolic, so the band mass is rough, and so is a shallow level's depth.", "In r²SCAN the crystal's bands meet or nearly do, so its step to the valence-band top is rough.", "The remaining notes are on the crystal's structure and ground state.", "The ground state's bands, in r²SCAN, touch or overlap only slightly, and that functional can close a real gap."]}, "run_times": {"this_property": ["Our DFT code, r²SCAN single point, 2 runs (6 atoms): 8 s (100 k-points) and 14 s (384 k-points) on 4 vCPUs (Intel Xeon).", "Our DFT code, HSE06 single point with band energies (6 atoms, 144 k-points, bands at 3 k-points): 39 s on 16 vCPUs (Intel Xeon).", "Our DFT code, r²SCAN single point with band energies (6 atoms, 196 k-points, bands at 4 k-points): 10 s on 4 vCPUs (Intel Xeon).", "Our DFT code, r²SCAN DFPT permittivity and Born charges with their ground state (6 atoms, 75 k-points): 3.1 min on 4 vCPUs (Intel Xeon).", "Our DFT code, r²SCAN DFPT Γ-point phonons with their ground state (6 atoms, 75 k-points): 7.6 min on 4 vCPUs (Intel Xeon).", "pydefect, finite-size charge corrections, 10 runs: 2 to 3 s each on 4 vCPUs, summing to 21 s.", "Its runs, timed or not, include those on the perfect crystal, and the semilocal search for the defect's structures."]}}